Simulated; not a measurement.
{"formula": "FeV2S4", "space_group": "P1", "property": "refractive index and optical absorption", "method": {"name": "r²SCAN by independent particles, moved to HSE06's gap, without excitons, local fields, phonons or spin–orbit coupling", "program": "dft", "known_error": "We have no test on magnets, and in our tests on 54 other crystals with direct gaps over 1.2 eV, it missed the refractive index measured below the gap by 3% on average."}, "notes": ["HSE06 can open a false gap in a magnetic chalcogenide, pnictide or intermetallic compound of V, Cr, Fe, Co or Ni that is really a metal, or make a real gap far too wide: in one of our tests three times the measured one.", "The onsets share the error of HSE06's gap. In our tests on 44 magnetic insulators of 3d metals, HSE06 missed the measured gap, mostly an edge of absorption, by 0.7 eV on average, and was usually too wide.", "Coordinates of k are in the reciprocal axes of the conventional cell.", "The remaining notes are on the crystal's structure and ground state.", "r²SCAN's large moments can open a gap in a chalcogenide or pnictide of Fe, Co or Ni that is really a metal, as FeSe is, though a real gap may also be over twice as wide.", "r²SCAN can choose the wrong magnetic order, or give one to a crystal that really has none."], "caution": "Some of these results are doubtful; see the notes after them.", "structure": {"cell": {"a": 6.503, "b": 6.695, "c": 11.966, "alpha": 88.64, "beta": 89.22, "gamma": 63.08}, "sites": [["Fe", "1a", 0, 0, 0], ["Fe", "1a", 0.0322, 0.4452, 0.2296], ["Fe", "1a", 0.2901, 0.1851, 0.4856], ["Fe", "1a", 0.5468, 0.9078, 0.7523], ["V", "1a", 0.0512, 0.8993, 0.4809], ["V", "1a", 0.2613, 0.7082, 0.2394], ["V", "1a", 0.301, 0.6516, 0.7245], ["V", "1a", 0.5123, 0.4619, 0.4904], ["V", "1a", 0.5495, 0.3925, 0.9745], ["V", "1a", 0.7637, 0.2236, 0.7411], ["V", "1a", 0.778, 0.6958, 0.9752], ["V", "1a", 0.8072, 0.1379, 0.2267], ["S", "1a", 0.1452, 0.5508, 0.5671], ["S", "1a", 0.1579, 0.0425, 0.6508], ["S", "1a", 0.16, 0.5658, 0.0656], ["S", "1a", 0.1705, 0.0585, 0.155], ["S", "1a", 0.4021, 0.3, 0.8158], ["S", "1a", 0.3951, 0.7887, 0.9026], ["S", "1a", 0.4144, 0.3198, 0.3174], ["S", "1a", 0.4144, 0.8109, 0.3994], ["S", "1a", 0.6522, 0.537, 0.1455], ["S", "1a", 0.6486, 0.0485, 0.0672], ["S", "1a", 0.6635, 0.0751, 0.5711], ["S", "1a", 0.6655, 0.5684, 0.6483], ["S", "1a", 0.897, 0.7982, 0.3184], ["S", "1a", 0.9043, 0.2882, 0.3981], ["S", "1a", 0.917, 0.8285, 0.8167], ["S", "1a", 0.9087, 0.3273, 0.8974]], "relaxed_in": "r²SCAN", "starting_structure": "a calculated one from the Alexandria database"}, "values": {"refractive_index_at_long_wavelengths": 3.84, "electronic_permittivity": 14.7, "refractive_index_at_589_nm": 3.58, "refractive_index_at_589_nm_by_polarisation": {"at 32° from b": 3.34, "at 18° from c": 3.41, "at 59° from b": 4.01}, "birefringence_at_long_wavelengths": 0.533, "birefringence_at_589_nm": 0.666, "abbe_number": null, "onset_of_direct_absorption_at_1_per_μm_eV": 1.3, "onset_above_band_gap_eV": 0.08, "onset_of_direct_absorption_at_10_per_μm_eV": 1.33, "direct_absorption_at_589_nm_per_μm": 37, "efficiency_of_an_ideal_solar_cell_0.5_μm_thick_by_direct_absorption_percent": 30.2}, "ground_state": {"method": "r²SCAN", "program": "dft", "energy_above_hull_meV_per_atom": 22, "magnetic_order": "ferrimagnetic"}, "notes_on_the_results": {"notes": ["Every transition is moved up by 1.09 eV, which makes the least direct gap 1.30 eV, as in HSE06. The band gap in HSE06 is 1.21 eV, and without a phonon or the flip of a spin nothing is absorbed between the two.", "The transition across r²SCAN's least direct gap, at a point near k = (0.31, 0.53, 0.27), is weak: its Kane energy 2|p|²/m is 0.10 eV, as a mean over polarisations. The first transition at that point whose mean Kane energy is 1 eV or more lies 2.91 eV higher. But absorption is strong just above that gap, so the transition across the least direct gap doesn't describe the edge.", "The polarisations' onsets lie close together: their spread, from where one reaches 1 per μm to where all do, is 0.01 eV.", "Up to 8 eV, the mean ε₂, smoothed by 0.1 eV, has peaks of 15 at 1.5 eV and 9.9 at 4.5 eV.", "Light of 589 nm lies above the direct gap, so the index there is the real part of a complex one, which we haven't tested and which can change fast with the wavelength. The mean index doesn't rise from 656 nm to 486, where it is 3.75 and 3.12, so it has no Abbe number.", "Sunlight (AM1.5G) offers 39.4 mA/cm² above the band gap of 1.21 eV, of which a film 500 nm thick on a mirror, with no reflection at its front, absorbs 35.9 by direct transitions. With only the radiative loss of a perfect absorber with that gap, a film's efficiency would be 30.2%. That is as uncertain as the absorption near the edge.", "The shift exceeds the gap that it corrects, so the strength of the absorption near the edge is uncertain. Where that absorption is strong, the index is uncertain too, even at long wavelengths. In a magnet one shift for all transitions is crude, and those within an ion's own shell, which colour many such crystals, are missing.", "The remaining notes are on the crystal's structure and ground state.", "The crystal's relaxation moved far from the starting structure."]}, "run_times": {"this_property": ["HSE06 single point with band energies (28 atoms, 18 k-points, bands at 8 k-points, spin-polarised): 3.3 min on 16 vCPUs (AMD EPYC).", "r²SCAN single point with independent-particle optics (28 atoms, 96 k-points, 286 bands, k·p interpolation between the k-points, spin-polarised): 3.5 min on 16 vCPUs (AMD EPYC).", "r²SCAN single point with independent-particle optics (28 atoms, 96 k-points, 1 k-point for the optics, 93 empty bands, spin-polarised): 4.8 min on 16 vCPUs (AMD EPYC).", "Together these used 3.1 vCPU-hours."]}}